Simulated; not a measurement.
{"formula": "KNbO3", "space_group": "Pm-3m", "property": "relaxed structure and ground state", "method": {"name": "r²SCAN+D4", "program": "dft", "in_general": "The crystal is relaxed with density functional theory in a plane-wave PAW code, using r²SCAN+D4, with spin. That is r²SCAN, a meta-GGA functional, with the D4 correction for dispersion forces. DFT starts from a learned potential's guess (PET-MAD or PET-OMat) where that lies near the starting structure, and from the starting structure too where the guess goes far. A few collinear magnetic orders are tried wherever a moment survives, and the relaxation keeps the starting symmetry unless such an order lowers it. All this is at 0 K, for perfectly ordered crystals, without zero-point energy, spin–orbit coupling or a Hubbard U. D4 adds an attraction between pairs of atoms, whose strength goes by their elements, their numbers of neighbours and their estimated charges, and a term for triples. For many elements the pairs' strength can change abruptly with the number of neighbours, which put steps of up to 40 meV per atom in the energies of their measured crystals as we scaled the cells. Such steps turned up with Be, Na, Mg, K, Ca, Cr, Mn, Fe, Co, Ni, Rb, Sr, Tc, Ru, Pd, In, Sn, Cs, Ba, Eu, Re, Os, Tl and Pb, though seldom with some of them. Smaller ones, of up to about 7 meV per atom, also turned up with some of the other elements, most often Mo and W."}, "notes": ["The dispersion term of r²SCAN+D4 can change abruptly with an atom's number of neighbours. As we scaled measured crystals' cells, this put steps of up to 12 meV per atom in the energies of some with K. We didn't check this crystal or its elements' references for such a step. One could make its cell and energy wrong."], "structure": {"cell": {"a": 3.99}, "sites": [["K", "1a", 0, 0, 0], ["Nb", "1b", 0.5, 0.5, 0.5], ["O", "3c", 0, 0.5, 0.5]], "relaxed_in": "r²SCAN+D4", "starting_structure": "a calculated one from the Materials Project", "before_relaxation": {"space_group": "Pm-3m", "cell": {"a": 4.09}, "sites": [["K", "1a", 0, 0, 0], ["Nb", "1b", 0.5, 0.5, 0.5], ["O", "3c", 0, 0.5, 0.5]]}}, "values": {"volume_Å3_per_atom": 12.71, "density_g_per_cm3": 4.7, "formation_energy_eV_per_atom": -2.808, "band_gap_eV": 1.96, "least_direct_gap_eV": 2.64, "magnetic_order": "none"}, "measured": ["Measured at an unlisted temperature, in space group Amm2: a = 3.971 Å, b = 5.697 Å and c = 5.720 Å (Katz and Megaw, Acta Crystallographica, 1967; COD 2310011). The relaxed volume is 1.8% smaller. The relaxed crystal is more symmetric than the measured one: its cell's shape differs by strains of up to 1.1%, and its atoms are displaced by up to 0.12 Å."], "notes_on_the_results": {"notes": ["Relaxed KNbO₃: space group Pm-3m, 5 atoms in the primitive cell, 12.71 Å³ per atom, 4.70 g/cm³", "Neighbours: K has 12 O at 2.82 Å [KO₁₂ cuboctahedron]. Nb has 6 O at 2.00 Å [NbO₆ octahedron]. O has 2 Nb at 2.00 Å (180° apart) and 4 K at 2.82 Å. The shortest K–Nb distance is 3.46 Å, K–K 3.99 Å and Nb–Nb 3.99 Å.", "Formation energy: −2.808 eV per atom, from bcc K (space group Im-3m), bcc Nb (space group Im-3m) and O₂ molecules.", "Magnetism: no moments survive from a start with parallel spins.", "Band gap (r²SCAN+D4): 1.96 eV, indirect, from R to Γ. The least direct gap is 2.64 eV, at Γ."]}, "run_times": {"this_calculation": ["The learned potential PET-MAD, first guess at the structure, which DFT may not use (5 atoms): 11 s on 4 vCPUs (AMD EPYC).", "r²SCAN+D4 single point, 2 runs (5 atoms): 2 s (686 k-points) and 3 s (128 k-points, spin-polarised) on 4 vCPUs.", "r²SCAN+D4 relaxation (5 atoms, 128 k-points, 4 steps): 4 s on 4 vCPUs (Intel Xeon).", "r²SCAN+D4 single point with band energies, 2 runs (5 atoms, 128 k-points): 1 s (bands at 4 k-points) and 2 s (bands at 44 k-points) on 4 vCPUs.", "Together these used 92 vCPU-seconds."]}}